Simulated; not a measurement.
{"formula": "La2YCo2B2N3", "space_group": "I4/mmm", "property": "plasma frequency and Fermi velocity", "method": {"name": "r²SCAN", "program": "The DFT code and BoltzTraP2 26.3.1", "known_error": "In our tests on 28 metals, its plasma frequencies missed the measured ones by 13% in the median and were mostly too high, most of all in the magnets Fe and FeSn, at 1.7 and 2.6 times the measured."}, "notes": ["BoltzTraP2 interpolated the bands from 2511 irreducible k-points. The sums over the Fermi surface are at 300 K, without spin–orbit coupling. The plasma frequency is Drude's, unscreened. All electrons are taken to have one mean free path λ, which isn't calculated. Correlations that make electrons heavier are left out.", "The remaining notes are on the crystal's structure and ground state.", "r²SCAN puts the magnetic metals Cr, Fe and Co too low in energy beside many of their compounds, so this crystal's energy above the hull may be too high."], "values": {"plasma_frequency_eV": 2.63, "rms_fermi_velocity_1e5_m_per_s": 3.83, "resistivity_times_mean_free_path_1e-16_ohm_m2": 28.8, "lowest_plasma_frequency_eV": 2.09, "highest_plasma_frequency_eV": 2.86, "resistivity_times_mean_free_path_along_best_axis_1e-16_ohm_m2": 23.5, "resistivity_times_mean_free_path_along_worst_axis_1e-16_ohm_m2": 52.9}, "structure": {"cell": {"a": 3.671, "c": 19.58}, "sites": [["La", "4e", 0, 0, 0.3708], ["Y", "2a", 0, 0, 0], ["Co", "4d", 0, 0.5, 0.25], ["B", "4e", 0, 0, 0.1983], ["N", "2b", 0, 0, 0.5], ["N", "4e", 0, 0, 0.1216]], "relaxed_in": "r²SCAN", "starting_structure": "a calculated one from the Open Quantum Materials Database"}, "ground_state": {"method": "r²SCAN", "program": "dft", "energy_above_hull_meV_per_atom": 52, "magnetic_order": "none"}, "notes_on_the_results": {"notes": ["The plasma frequency is 2.86 eV in the ab plane and 2.09 along c, with a root mean square of 2.63. On their own k-mesh, these sums have 0.24 states per eV and atom at the Fermi level.", "The resistivity times λ is 23.5 × 10⁻¹⁶ Ω m² in the ab plane and 52.9 along c, with a harmonic mean of 28.8."]}, "run_times": {"this_property": ["r²SCAN single point with band energies (10 atoms, 324 k-points, bands at 72 k-points): 16 s on 4 vCPUs (AMD EPYC).", "r²SCAN single point with band energies, 9 runs (10 atoms, 324 k-points): from 9 s (bands at 157 k-points) to 21 s (bands at 1,255 k-points) on 16 vCPUs (AMD EPYC), summing to 2.1 min.", "BoltzTraP2, band interpolation and Boltzmann transport, 5 runs (10 atoms, 6 bands): from 4 s (157 irreducible k-points) to 52 s (2,511 irreducible k-points) on 4 vCPUs, summing to 76 s.", "Together these used 39 vCPU-minutes."]}}